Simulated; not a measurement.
{"formula": "YCoP", "space_group": "P6_3/mmc", "property": "orbital make-up of the electronic states", "method": {"name": "r²SCAN, with Löwdin's projections of the states", "program": "our DFT code", "known_error": "In our tests on 61 crystals, our DFT code and VASP agreed within 0.05 eV on a centre and 1 point on a share nine times in ten, but another choice of orbitals often changes a share by 10 to 60% of itself, and typically moves a centre by 0.1 eV, or by 0.3 for an early metal's d and 0.7 for a metal's p."}, "notes": ["Our DFT code projects the states on free atoms' orbitals, made orthogonal by Löwdin's method, and our own script averages over energy, so counts and shares are approximate.", "A shell's centre is the mean energy of the middle 80% of its filled states, over all its element's atoms, and its marks are the means around their 10% and 90% points. Its count includes its share of the bonds, so a formally empty shell has one too.", "Energies are from the Fermi level, and states are counted down to −12 eV, or −17 for Y 4d and P 3p. A shell may have gaps between its marks, so its centre is a mean and needn't be a level. Weight in a distant band can pull a mark far out, and the centre too.", "Densities of states are of both spins, and are converged to about 5%, except beside narrow peaks and in dips. Those at the Fermi level are averaged over about 0.1 eV, so beside a steep edge they take in its tail.", "The rest of the states lies in shells that aren't named, such as most elements' outer s, or in no orbital, as between the atoms. Most metals' empty p shells aren't projected on, so their neighbours' counts and shares take in part of that weight.", "The d shell of Y is wide enough to take in part of the neighbours' states, so its weight in the filled states and at the Fermi level can be too high.", "The remaining notes are on the crystal's structure and ground state.", "r²SCAN puts the magnetic metals Cr, Fe and Co too low in energy beside many of their compounds, so one that has been made can seem unstable, most of all where that element is among its competing phases.", "r²SCAN can give a metal moments that are too large, or that the real one lacks, and can choose the wrong order."], "caution": "The crystal's structure or ground state is in some doubt; see the notes after the results.", "values": {"filled_shells": {"Y 4d": {"electrons_per_atom": 2.1, "centre_eV": -2.73, "lower_mark_eV": null, "upper_mark_eV": -0.5}, "Co 3d": {"electrons_per_atom": 8.0, "centre_eV": -1.67, "lower_mark_eV": -4.0, "upper_mark_eV": -0.5}, "P 3p": {"electrons_per_atom": 3.9, "centre_eV": -4.09, "lower_mark_eV": -5.6, "upper_mark_eV": -1.6}}, "states_at_the_fermi_level_per_eV_per_atom": 0.49, "mean_states_per_eV_per_atom_in_ranges_from_the_fermi_level": {"−1.5 to 0 eV": 1.22, "−0.3 to 0 eV": 0.61, "0 to 0.3 eV": 0.68, "0 to 1.5 eV": 0.56}, "shares_at_the_fermi_level_percent": {"Co 3d": 51, "Y 4d": 26, "P 3p": 14, "the rest": 10}, "states_at_the_fermi_level_per_eV_per_atom_of_its_element": {"Y 4d": 0.38, "Co 3d": 0.75, "P 3p": 0.21}}, "structure": {"cell": {"a": 3.825, "c": 15.955}, "sites": [["Y", "2a", 0, 0, 0], ["Y", "2b", 0, 0, 0.25], ["Co", "4f", "1/3", "2/3", 0.1277], ["P", "4f", "1/3", "2/3", 0.624]], "relaxed_in": "r²SCAN", "starting_structure": "a guess, made by putting other elements into another crystal's structure, and relaxing or resizing it with learned potentials"}, "ground_state": {"method": "r²SCAN", "program": "our DFT code", "energy_above_hull_meV_per_atom": 169, "magnetic_order": "ferromagnetic", "kind_of_order_is_decided_in_this_method": false}, "notes_on_the_results": {"notes": ["Part of Y 4d lies far down, among the s bands, which pull its lower mark down to −8.4 eV, so that isn't given as a value.", "Within 1.5 eV of the Fermi level the density of states, per eV and atom and averaged over about 0.1 eV, is highest (1.99) at −1.15 eV. It stays above half of that from −1.63 to −0.83 eV, which reaches beyond those 1.5 eV. Within 1.5 eV of the Fermi level it is lowest (0.40) at the upper end of that range.", "The remaining notes are on the crystal's structure and ground state.", "Another structure of this formula, one from Alexandria in space group I4_1md, lies 6 meV per atom below the crystal.", "The magnetic order is undecided, since the lowest states are too close to rank with confidence."]}, "run_times": {"this_property": ["Our DFT code, r²SCAN single point with density of states (12 atoms, 363 k-points, 2,000-point k-mesh for the density of states, spin-polarised): 57 s on 16 vCPUs (Intel Xeon)."]}}